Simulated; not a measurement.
{"formula": "Li3Ba6I14", "space_group": "P3", "property": "orbital make-up of the electronic states", "method": {"name": "r²SCAN+rVV10, with Löwdin's projections of the states", "program": "our DFT code", "known_error": "In our tests on 61 crystals, our DFT code and VASP agreed within 0.05 eV on a centre and 1 point on a share nine times in ten, but another choice of orbitals often changes a share by 10 to 60% of itself, and typically moves a centre by 0.1 eV, or by 0.3 for an early metal's d and 0.7 for a metal's p."}, "notes": ["Our DFT code projects the states on free atoms' orbitals, made orthogonal by Löwdin's method, and our own script averages over energy, so counts and shares are approximate.", "A shell's centre is the mean energy of the middle 80% of its filled states, over all its element's atoms, and its marks are the means around their 10% and 90% points. Its count includes its share of the bonds, so a formally empty shell has one too.", "Energies are from the Fermi level, and states are counted down to −17 eV. A shell may have gaps between its marks, so its centre is a mean and needn't be a level. Weight in a distant band can pull a mark far out, and the centre too.", "Densities of states are of both spins, and are converged to about 5%, except beside narrow peaks and in dips. Those at the Fermi level are averaged over about 0.1 eV, so beside a steep edge they take in its tail.", "The rest of the states lies in shells that aren't named, such as most elements' outer s, or in no orbital, as between the atoms. Most metals' empty p shells aren't projected on, so their neighbours' counts and shares take in part of that weight.", "The empty d shell of Ba is projected on for the shares, and not for the counts.", "The d shell of Ba is wide enough to take in part of the neighbours' states, so its weight at the Fermi level can be too high.", "These states are calculated without spin–orbit coupling, which would split Ba 5p and I 5p."], "caution": "The crystal's structure or ground state is in some doubt; see the notes after the results.", "structure": {"cell": {"a": 12.366, "c": 6.85}, "sites": [["Li", "1a", 0, 0, 0], ["Li", "1b", "1/3", "2/3", 0.4947], ["Li", "1c", "2/3", "1/3", 0.1503], ["Ba", "3d", 0.0355, 0.4658, 0.9011], ["Ba", "3d", 0.2978, 0.1988, 0.4069], ["I", "1a", 0, 0, 0.613], ["I", "1b", "1/3", "2/3", 0.1082], ["I", "3d", 0.0817, 0.2355, 0.1319], ["I", "3d", 0.178, 0.7464, 0.6292], ["I", "3d", 0.428, 0.2487, 0.9064], ["I", "3d", 0.5141, 0.0946, 0.3904]], "relaxed_in": "r²SCAN+rVV10", "starting_structure": "a calculated one from the Alexandria database"}, "values": {"filled_shells": {"Ba 5p": {"electrons_per_atom": 6.0, "centre_eV": -16.24, "lower_mark_eV": -16.6, "upper_mark_eV": -15.3}, "I 5p": {"electrons_per_atom": 5.7, "centre_eV": -5.42, "lower_mark_eV": -6.4, "upper_mark_eV": -4.5}}, "states_at_the_fermi_level_per_eV_per_atom": 0.22, "mean_states_per_eV_per_atom_in_ranges_from_the_fermi_level": {"−1.5 to 0 eV": 0.029, "−0.3 to 0 eV": 0.14, "0 to 0.3 eV": 0.56, "0 to 1.5 eV": 0.97}, "shares_at_the_fermi_level_percent": {"Ba 5d": 82, "I 5p": 5, "the rest": 13}, "states_at_the_fermi_level_per_eV_per_atom_of_its_element": {"Ba 5d": 0.68, "I 5p": 0.016}}, "ground_state": {"method": "r²SCAN+rVV10", "program": "our DFT code", "energy_above_hull_meV_per_atom": 31, "magnetic_order": "none"}, "notes_on_the_results": {"notes": ["Within 1.5 eV of the Fermi level the density of states, per eV and atom and averaged over about 0.1 eV, is highest (1.60) at +1.45 eV. Unaveraged, it is under 0.002, as in a gap or a very light band, from about −3.97 to −0.37 eV.", "The remaining notes are on the crystal's structure and ground state.", "The ground state's Fermi level lies about 0.3 eV above a gap of about 3.6 eV, with 1 electron between them for every 23 atoms. A functional without exact exchange, or a high symmetry, can spread out a carrier that the real crystal traps.", "In our runs, under 1% of the halogen-rich crystals that began from a measured structure were metals without moments. So the real crystal may distort, split its valences or take moments, and have a gap, though HSE06 seldom opened one in such a metal's own structure."]}, "run_times": {"this_property": ["Our DFT code, r²SCAN+rVV10 single point with density of states, 2 runs (23 atoms, 80 k-points, 360-point k-mesh for the density of states): 5.1 to 6.1 min each on 16 vCPUs (Intel Xeon).", "Of these, the runs added for the analysis of the shells (methods run: r²SCAN+rVV10) used 98 vCPU-minutes.", "Of these, the runs added for the analysis of the Fermi level (methods run: r²SCAN+rVV10) used 82 vCPU-minutes.", "A calculation may also rest on runs that weren't added for it."]}}